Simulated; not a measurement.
{"formula": "Ca2PdPt2", "space_group": "C2/c", "property": "orbital make-up of the electronic states", "method": {"name": "r²SCAN, with Löwdin's projections of the states", "program": "our DFT code", "known_error": "In our tests on 61 crystals, our DFT code and VASP agreed within 0.05 eV on a centre and 1 point on a share nine times in ten, but another choice of orbitals often changes a share by 10 to 60% of itself, and typically moves a centre by 0.1 eV, or by 0.3 for an early metal's d and 0.7 for a metal's p."}, "notes": ["Our DFT code projects the states on free atoms' orbitals, made orthogonal by Löwdin's method, and our own script averages over energy, so counts and shares are approximate.", "A shell's centre is the mean energy of the middle 80% of its filled states, over all its element's atoms, and its marks are the means around their 10% and 90% points. Its count includes its share of the bonds, so a formally empty shell has one too.", "Energies are from the Fermi level, and states are counted down to −12 eV. A shell may have gaps between its marks, so its centre is a mean and needn't be a level. Weight in a distant band can pull a mark far out, and the centre too.", "Densities of states are of both spins, and are converged to about 5%, except beside narrow peaks and in dips. Those at the Fermi level are averaged over about 0.1 eV, so beside a steep edge they take in its tail.", "The rest of the states lies in shells that aren't named, such as most elements' outer s, or in no orbital, as between the atoms. Most metals' empty p shells aren't projected on, so their neighbours' counts and shares take in part of that weight.", "The empty d shell of Ca is projected on for the shares, and not for the counts.", "The d shell of Ca is wide enough to take in part of the neighbours' states, so its weight at the Fermi level can be too high.", "These states are calculated without spin–orbit coupling, which would split Pt 5d."], "values": {"filled_shells": {"Pd 4d": {"electrons_per_atom": 9.5, "centre_eV": -2.59, "lower_mark_eV": -4.3, "upper_mark_eV": -1.0}, "Pt 5d": {"electrons_per_atom": 9.3, "centre_eV": -2.88, "lower_mark_eV": -4.4, "upper_mark_eV": -1.1}}, "states_at_the_fermi_level_per_eV_per_atom": 0.34, "mean_states_per_eV_per_atom_in_ranges_from_the_fermi_level": {"−1.5 to 0 eV": 0.8, "−0.3 to 0 eV": 0.38, "0 to 0.3 eV": 0.36, "0 to 1.5 eV": 0.38}, "shares_at_the_fermi_level_percent": {"Pt 5d": 29, "Ca 3d": 22, "Pd 4d": 15, "the rest": 34}, "states_at_the_fermi_level_per_eV_per_atom_of_its_element": {"Ca 3d": 0.19, "Pd 4d": 0.26, "Pt 5d": 0.24}}, "structure": {"cell": {"a": 9.474, "b": 5.474, "c": 8.289, "beta": 104.85}, "sites": [["Ca", "8f", 0.1512, 0.139, 0.1545], ["Pd", "4e", 0, 0.6686, 0.25], ["Pt", "8f", 0.1298, 0.3674, 0.5028]], "relaxed_in": "r²SCAN", "starting_structure": "a calculated one from the Alexandria database"}, "ground_state": {"method": "r²SCAN", "program": "our DFT code", "energy_above_hull_meV_per_atom": 45, "magnetic_order": "none"}, "notes_on_the_results": {"notes": ["Within 1.5 eV of the Fermi level the density of states, per eV and atom and averaged over about 0.1 eV, is highest (1.35) at the lower end of that range. Within 1.5 eV of the Fermi level it is lowest (0.31) at +0.60 eV.", "The remaining notes are on the crystal's structure and ground state.", "Another structure of this formula, one from Alexandria in space group Immm, lies 42 meV per atom below the crystal."]}, "run_times": {"this_property": ["Our DFT code, r²SCAN single point with density of states, 2 runs (10 atoms, 320 k-points, 1,568-point k-mesh for the density of states): 38 to 44 s each on 16 vCPUs.", "Of these, the runs added for the analysis of the shells (methods run: r²SCAN) used 10 vCPU-minutes.", "Of these, the runs added for the analysis of the Fermi level (methods run: r²SCAN) used 12 vCPU-minutes.", "A calculation may also rest on runs that weren't added for it."]}}